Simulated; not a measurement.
{"formula": "Sc4HfAg3", "space_group": "P4/mmm", "property": "surface energy and work function", "of": {"face": "(1 0 1)", "terminations": ["Ag, with Sc at 0.46 Å and Ag at 0.76 Å beneath it as cut", "Sc, with Ag at 0.31 Å beneath it as cut"]}, "method": {"name": "r²SCAN on a slab", "program": "dft", "known_error": "In our r²SCAN tests, work functions were 0.2 eV too low on average and up to 0.7 (37 faces of 16 crystals), and five elements' mean surface energies within 21% of measurement; compounds' are untested."}, "notes": ["The surface stress is rough: in our test on one face of a metal, it went from 0.8 to 1.9 N/m with the mesh and the thickness.", "The slab's two sides differ, so its energy and stress are their means, and any pair of numbers is in the order of the terminations.", "The slab is bare and stoichiometric. A learned potential (PET-OMat) chose its cut and starting positions, from which r²SCAN relaxed it, with its middle held. A reconstruction may have been missed, and no other thickness was tried.", "The values leave out spin–orbit coupling."], "structure": {"cell": {"a": 3.295, "c": 15.287}, "sites": [["Sc", "2g", 0, 0, 0.1416], ["Sc", "2g", 0, 0, 0.3819], ["Hf", "1c", 0.5, 0.5, 0], ["Ag", "1d", 0.5, 0.5, 0.5], ["Ag", "2h", 0.5, 0.5, 0.2635]], "relaxed_in": "r²SCAN", "starting_structure": "a calculated one from the Alexandria database", "slab": {"atoms": 32, "thickness_A": 12.9, "surface_cell": {"a": 3.3, "b": 15.64, "gamma": 90.0}}}, "values": {"mean_surface_energy_J_per_m2": 1.48, "work_function_eV": [3.79, 3.54], "mean_tensile_surface_stress_averaged_over_directions_N_per_m": 1.4, "outer_atoms_move_out_from_slab_middle_A": [{"Ag": 0.0}, {"Sc": -0.17}]}, "ground_state": {"method": "r²SCAN", "program": "dft", "energy_above_hull_meV_per_atom": 36, "magnetic_order": "none"}, "notes_on_the_results": {"notes": ["The cut breaks 23.3 Sc–Ag (2.95 to 2.98 Å), 7.8 Sc–Hf (3.18 Å), 7.8 Sc–Sc (3.30 Å), 5.8 Ag–Ag (3.30 Å) and 1.9 Hf–Hf (3.30 Å) bonds per nm², for the two new faces together.", "Another cut of this face gives 1.46 J/m²."]}, "run_times": {"this_property": ["The learned potential PET-OMat, first guess at the structure, which DFT may not use (8 atoms): 11 s on 4 vCPUs (AMD EPYC).", "The learned potential PET-OMat, screening and relaxations of candidate slabs, 3 runs (at most 112 atoms): from 68 s (1 face) to 4.0 min (15 faces) on 16 vCPUs (AMD EPYC), summing to 6.3 min.", "r²SCAN relaxation in a fixed cell, 2 runs (8 atoms, 121 k-points, cell with vacuum): 47 s (3 steps) and 59 s (4 steps) on 4 vCPUs (Intel Xeon).", "r²SCAN relaxation in a fixed cell, 4 runs (cell with vacuum): from 97 s (32 atoms, 33 k-points, 5 steps) to 9.4 min (64 atoms, 22 k-points, 8 steps) on 16 vCPUs (Intel Xeon), summing to 17 min.", "r²SCAN single point, 5 runs (8 atoms): from 37 s (289 k-points, cell with vacuum) to 3.2 min (1,428 k-points) on 4 vCPUs (Intel Xeon), summing to 7.5 min.", "r²SCAN single point, 5 runs: from 42 s (16 atoms, 714 k-points) to 6.3 min (64 atoms, 34 k-points, cell with vacuum) on 16 vCPUs, summing to 12 min.", "Together these used 10 vCPU-hours.", "These runs were for 6 cuts of its faces together."]}}